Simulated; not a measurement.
{"formula": "V2O5", "space_group": "Pmmn", "property": "point defect", "of": {"defect": "F on O's site", "site": ["O", "4e", 0.25, 0.1032, 0.4852]}, "method": {"name": "HSE06 supercell at one k-point, with the atoms held where r²SCAN+rVV10 left them after a search in PBEsol, and corrected for its size", "program": "VASP 6.6.1, with our DFT code for the band gap and the permittivities, and pydefect 0.10.1 for the correction", "known_error": "Twenty donors' levels were 0.13 eV from measured ones on average, but the eight deeper than 0.1 eV were 0.3 off and the worst 1.2."}, "notes": ["Charges from +1 to −1 were calculated, in a supercell of 112 atoms whose images lie 11.0 Å apart. There, at one mean-value k-point, away from Γ, VASP relaxed nine defect structures with PBEsol, and then, with r²SCAN+rVV10, the best at each charge that the defect held. A relaxation stops, often at its first step in the second functional, once it is predicted to gain under 4 meV more in the first or 8 meV in the second, and that gain is counted. One that runs out of steps may have up to 50 meV left. The size correction (after Kumagai and Oba) uses a static permittivity of 5 to 27 by axis. Of three sites it is on the one that is lowest at a charge of +1, by 0.19 and 0.25 eV in PBEsol. Its other charges were started only there, and on another site its levels may differ.", "Only the nearest neighbours are listed, so longer bonds may be left out.", "In such a compound of V, HSE06's gap may be too wide as well as too narrow, and the levels' depths err with it.", "The remaining notes are on the crystal's structure and ground state.", "A real form can lie above another if it is made at high pressure or temperature. DFT can also misrank two forms, as r²SCAN puts rutile above anatase, and hcp Co above bcc.", "In our tests on thirteen oxides of pentavalent V, the gap in r²SCAN was from 13% narrower than the measured one to 30% wider, and more often wider."], "caution": "Some of these results are doubtful; see the notes after them.", "structure": {"origin_choice": 2, "cell": {"a": 3.535, "b": 11.563, "c": 4.222}, "sites": [["V", "4e", 0.25, 0.1018, 0.1119], ["O", "2a", 0.25, 0.25, 0.0065], ["O", "4e", 0.25, 0.1032, 0.4852], ["O", "4e", 0.25, 0.5687, 0.9962]], "relaxed_in": "r²SCAN+rVV10", "starting_structure": "a measured one from the Crystallography Open Database"}, "values": {"host_band_gap_eV": 3.26, "stable_charges": [1, 0], "transition_levels": [{"charges": "+1/0", "above_valence_band_eV": 2.43, "below_conduction_band_eV": 0.83}]}, "ground_state": {"method": "r²SCAN+rVV10", "program": "our DFT code", "energy_above_hull_meV_per_atom": 13, "magnetic_order": "none"}, "notes_on_the_results": {"notes": ["VASP then ran HSE06 on two of the defect's structures and on the perfect cell, with the atoms held. Those are the states that were stable in r²SCAN or might become so, and the hybrid hasn't tested any other charge. The valence-band top is the perfect cell's highest level, moved by r²SCAN's step from its k-point to the true top, and the gap of 3.3 eV is HSE06's by our DFT code.", "As the Fermi level rises through the gap, the defect's charge goes from +1 to 0. (+1/0) lies 2.43 eV above the valence-band top and 0.83 eV below the conduction-band bottom. No negative state was found to be stable in the gap.", "Counting from the valence-band top, the study from r²SCAN+rVV10's energies, in the same gap, has (+1/0) at 2.43 eV.", "At a charge of +1, it has 1 V at 1.75 Å, where O had 1 V at 1.58 Å. At a charge of 0, with one unpaired electron and 64% of the atoms' spin on one V, it has 1 V at 1.76 Å, where O had 1 V at 1.58 Å.", "At a charge of 0, HSE06 leaves a force of 2.1 eV/Å, net of any in the perfect cell, on an atom, so that state might gain up to some tenths of an eV by relaxing.", "At a charge of −1 the extra electrons spread widely from each of the search's usual starting structures that settled in PBEsol, whose conduction band lies too low. So three distorted starting structures were relaxed again at a k-point where that band lies 0.09 eV higher. None gave a settled structure with those electrons localised in the gap. A DX centre isn't ruled out.", "The remaining notes are on the crystal's structure and ground state.", "The crystal's relaxation began in space group Pmn2_1 with 14 atoms in the primitive cell, and ended within 0.03 Å of the higher symmetry of space group Pmmn.", "The crystal lies 13 meV per atom above another structure of this formula, one from our own calculations in space group P4/n."]}, "run_times": {"this_property": ["Our DFT code, r²SCAN single point, 2 runs (14 atoms): 6 s (48 k-points) and 9 s (224 k-points) on 4 vCPUs (AMD EPYC).", "Our DFT code, r²SCAN single point with band energies (14 atoms, 48 k-points, bands at 97 k-points): 7 s on 16 vCPUs (AMD EPYC).", "Our DFT code, r²SCAN single point with band energies, 3 runs (14 atoms): from 8 s (48 k-points, bands at 31 k-points) to 9 s (120 k-points, bands at 4 k-points) on 4 vCPUs (AMD EPYC), summing to 25 s.", "Our DFT code, HSE06 single point with band energies (14 atoms, 64 k-points, bands at 3 k-points): 49 s on 16 vCPUs (AMD EPYC).", "Our DFT code, r²SCAN DFPT Γ-point phonons, permittivity and Born charges with their ground state (14 atoms, 100 k-points, further k-points of its own for the field's response): 31 s on 16 vCPUs (AMD EPYC).", "pydefect, finite-size charge corrections, 9 runs: 2 to 3 s each on 4 vCPUs, summing to 26 s.", "Its runs, timed or not, include those on the perfect crystal, and the semilocal search for the defect's structures."]}}